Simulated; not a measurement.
{"property": "capture of carriers at a defect's level", "host": "zinc-blende GaAs", "formula": "GaAs", "space_group": "F-43m", "defect": "O on a site of As next to a vacancy of As", "symbol": "O_As–v_As", "level": "(-1/-2)", "series": ["Capture at the levels of O_As–v_As in zinc-blende GaAs", "Capture at the (-1/-2) level of O_As in zinc-blende GaAs, alone and with a neighbouring defect", "Capture at the (-1/-2) level of v_As in zinc-blende GaAs, alone and with a neighbouring defect"], "method": "Every value is calculated by DFT, and not measured, in our plane-wave PAW DFT code. Each is under its method's name: the screened hybrid HSE06; DD-r²SCAN, which is r²SCAN with a share of 1/ε∞ = 0.086 of unscreened exact exchange; the middle-range hybrid HISS; or plain r²SCAN, whose gap is too narrow. The cell has 216 sites, on r²SCAN's lattice, with one mean-value k-point and smooth cutoffs centred on 510 eV (HSE06 and HISS) and 540 eV (DD-r²SCAN and r²SCAN). The defect's runs and the band edges take large frozen cores for As. Each charge's start came from a search of many sites, shapes and spins in r²SCAN and HSE06, on an earlier build. HSE06 relaxed those starts. To find two states that a downhill path joins, one charge's structure is then given the other charge and relaxed. Each method relaxed both states at those spins, and followed each along the line through the minima, with closed shells kept unpolarised. Lower electronic states were searched for at both minima's structures, and not at the other points. The points take a looser SCF tolerance than the default, which moved a test's energy by under 0.2 meV. Where the carrier leaves its orbital on the defect, the difference of the two curves is extended as a straight line. Levels have Kumagai and Oba's correction (Phys. Rev. B 89, 195205), and count from that method's own band edges. The ions beyond the cell are added, as a second vibration that a point charge displaces, to the relaxation energies, Huang–Rhys factors, light, barriers and cross-sections. Cross-sections follow Alkauskas, Yan and Van de Walle (Phys. Rev. B 90, 075202), on each method's anharmonic curves. All take HSE06's electron–phonon coupling with the bands within 26 meV of the edge, uncorrected for the cell's charge, and a point charge's Sommerfeld factor at HSE06's harmonic mean mass. That analysis is by our own code. There is no spin–orbit coupling, dispersion term, vibrational entropy or narrowing of the gap by vibrations.", "lab_check": {"result": "This kind missed most of the marks that were set before it was compared with measurements. Only its levels passed. The figures are HSE06's, mostly for Si, Ge and GaN, and no gate oxide or silicon nitride was checked.", "levels": "Passed in HSE06 and DD-r²SCAN, and missed in the other two. 55 of 57 were found, and missed by 0.13 eV on average (10% of the gap), and by up to 0.67. DD-r²SCAN's missed by 0.13, HISS's by 0.18 and r²SCAN's by 0.28. Differences within a host missed by 0.14 eV, which is 90% of their mean size, though those over 0.2 eV had the right sign in 93% of pairs. The only three in oxides (Ga₂O₃ and ZnO) were all about 0.4 eV too shallow (34 to 71% of their depth). HSE06's gaps of GaN and AlN are 8% too narrow, and the other hybrids' 5 to 16% too wide. Oxides' gaps may be further off.", "relaxation_energies": "Missed. 20 were too large by 0.17 eV on average (53% of the measured mean), as an offset and not a factor, and the other hybrids' were larger still. In GaN about 0.07 eV of that comes from how the measured ones are defined. Changes within a host were good to 28%, and those over 0.1 eV had the right sign in 96% of pairs. Ten phonon energies were 37% too low, largely as they leave out the ions beyond the cell.", "light": "Missed. All 16 energies were too low, by 0.45 eV on average (17%; DD-r²SCAN's missed by 12% and HISS's by 11%) and by up to 1.3 in ZnO, though changes over 0.2 eV within a host all had the right sign. Ten widths in GaN were within 11% on average, but their order was unreliable.", "cross_sections": "Missed badly. 30 of 44 got a value. The 16 that release under three times their relaxation energy were off by a median factor of 10, and by up to 10⁵. The other 14 were off by a median factor of about 6,000, and by up to 10¹⁰ or more, nearly all too low, as were all 7 at attractive centres.", "barriers": "Missed. The cross-sections' own had a value for only 11, which missed by 0.02 eV on average, or as much as their size. Of the 16 classical barriers on the curves, 8 were under 0.1 eV, and the rest were 0.12 to 2.3 eV. So a high barrier or a small cross-section here doesn't show that the real capture is slow."}, "known_error": "A random sample, of 69 levels of 25 defects, was repeated in HSE06 in a cell about twice as large, at one k-point. In gaps over 2 eV the levels moved by 0.3% of the gap on average, the relaxation energies by 1.5% of their mean and the barriers by 5% of theirs. In narrower gaps those were 1.3%, 7% and 27%, the last mostly in a few cases. Cross-sections typically moved under twofold, but at worst by over 10⁵ (in Ge). By the later, fuller set of those repeats, about one in nine distances between the minima, and one in seven Huang–Rhys factors, moved by 10% or more. Searching 26 crossings in all coordinates changed their barriers by about 20% of their mean, and lowered 5 by over 0.1 eV. In a small cell, VASP's HSE06 repeated 172 sums of the two relaxation energies to 0.3% of their mean in the wider gaps, and to 0.5% in the narrower. In one more it ended in another electronic state, and was 55% higher. A barrier that rests on an extended curve is rough. Searching 61 defects again, with three times the random moves, found a lower state at 7 of their 183 stable charges (4%).", "definitions": "Q is the mass-weighted distance along the straight line from the higher charge's minimum (x = 0) to the lower's (x = 1). A charge's relaxation energy is its energy at the other's structure above its own minimum. Its phonon energy is from the cell's curvature along Q about that minimum, and its Huang–Rhys factor counts the phonons in its relaxation. A barrier on the curves is the least classical energy at which the two states meet, with the carrier at its band's edge. Tunnelling or a crossing off the line can make a real activation energy far lower, and a repulsive centre's field adds to it. Marcus's is (released − λ)²/4λ, for the mean relaxation energy λ, where the two are within twofold. A capture is inverted if it releases more than the final charge's relaxation energy. Light's energies are vertical ones, between the level and that band's edge. They're given where they lie in the gap and both charges keep the carrier on the defect, and don't show that it glows. A width is at half height, for a Gaussian. It takes one vibration along the line for all those in the cell, and so is narrower than they would give wherever soft and stiff ones both take part. A cross-section is for direct capture by many phonons alone, into one final structure, and is the coefficient over √(3kT/m), with the density-of-states mass. It leaves out capture through excited or hydrogen-like states, other vibrations, Auger capture and light, so a real one can be far larger. The carrier is taken to be in its band, though many oxides trap holes by themselves. A host's atom between the sites, with an empty site beside it, has sometimes just swung aside by about 1 Å, with its bonds whole. A small v is a vacancy.", "notes_with_values_in_HSE06_unless_they_name_another_method": ["Some of these results are doubtful; see the notes after them."], "band_gap_eV": {"HSE06": 1.35, "DD-r²SCAN": 1.35, "HISS": 1.72, "r²SCAN": 0.96}, "level_above_valence_band_eV": {"HSE06": 1.06, "DD-r²SCAN": 1.07, "HISS": 1.3, "r²SCAN": 0.83}, "distance_between_the_minima_u½Å": {"HSE06": 8.33, "DD-r²SCAN": 8.53, "HISS": 9.52, "r²SCAN": 8.17}, "longest_move_of_an_atom_Å": {"HSE06": 0.71, "DD-r²SCAN": 0.75, "HISS": 0.89, "r²SCAN": 0.71}, "part_of_each_relaxation_energy_from_ions_beyond_the_cell_eV": 0.01, "states": [{"charge": -1, "net_spin_μB": 1, "structure_in_HSE06": "One Ga lies between the sites, with 1 O at 1.98 Å, 1 Ga at 2.51 Å and 2 As at 2.61 Å. One O lies 0.77 Å from a 4-fold site of As, with 3 Ga at 1.95 to 1.98 Å. A 4-fold site of As is empty, 3.65 Å from the Ga and 3.61 Å from the O. A 4-fold site of Ga is empty, 1.39 Å from the Ga and 2.56 Å from the O. The two empty sites are 2.45 Å apart. Those two atoms are 1.98 Å apart. Of the host's other atoms, these have drawn together: Ga–Ga from 4.01 to 2.81 Å.", "relaxation_energy_eV": {"HSE06": 0.35, "DD-r²SCAN": 0.38, "HISS": 0.54, "r²SCAN": 0.31}, "phonon_energy_meV": {"HSE06": 8, "DD-r²SCAN": 8, "HISS": 10, "r²SCAN": 7}, "Huang_Rhys_factor": {"HSE06": 44.0, "DD-r²SCAN": 44.0, "HISS": 53.0, "r²SCAN": 40.0}}, {"charge": -2, "net_spin_μB": 0, "structure_in_HSE06": "One Ga lies between the sites, with 3 As at 2.57 to 2.93 Å and 2 Ga at 2.60 to 2.62 Å. One Ga lies between the sites, with 1 O at 1.97 Å, 1 Ga at 2.51 Å and 2 As at 2.61 to 2.63 Å. One O lies 0.77 Å from a 4-fold site of As, with 3 Ga at 1.94 to 1.97 Å. A 4-fold site of As is empty, 1.38 Å from the Ga, 3.64 Å from the Ga and 3.61 Å from the O. A 4-fold site of Ga is empty, 1.24 Å from the Ga, 4.81 Å from the Ga and 4.18 Å from the O. A 4-fold site of Ga is empty, 3.48 Å from the Ga, 1.39 Å from the Ga and 2.57 Å from the O.", "relaxation_energy_eV": {"HSE06": 0.54, "DD-r²SCAN": 0.56, "HISS": 0.65, "r²SCAN": 0.5}, "phonon_energy_meV": {"HSE06": 14, "DD-r²SCAN": 14, "HISS": 14, "r²SCAN": 13}, "Huang_Rhys_factor": {"HSE06": 39.0, "DD-r²SCAN": 40.0, "HISS": 45.0, "r²SCAN": 37.0}}], "electron_capture": {"reaction": "O_As–v_As(-1) + e⁻ → O_As–v_As(-2)", "centre": "repulsive", "energy_released_eV": {"HSE06": 0.29, "DD-r²SCAN": 0.28, "HISS": 0.43, "r²SCAN": 0.13}, "barrier_on_the_curves_eV": {"HSE06": 0.04, "DD-r²SCAN": 0.06, "HISS": 0.06, "r²SCAN": 0.07}, "Marcus's_barrier_eV": {"HSE06": 0.01, "DD-r²SCAN": 0.02, "HISS": 0.01, "r²SCAN": 0.05}, "absorbed_light_that_frees_the_carrier_eV": {"HSE06": 0.65, "DD-r²SCAN": 0.66, "HISS": 0.96, "r²SCAN": 0.43}, "direct_multiphonon_cross_section_at_300_K_cm²": {"HSE06": 1.2e-16, "DD-r²SCAN": 7.6e-17, "HISS": 1.3e-16, "r²SCAN": 1.8e-17}, "its_range_among_the_hybrids_in_decades": 0.2, "in_HSE06": {"coupling_eV_per_u½Å": 0.0058, "coupling_taken_at": "O_As–v_As(-2)", "Sommerfeld_factor_at_300_K": 0.24, "coefficient_at_300_K_cm³_per_s": 5.6e-09, "cross_section_cm²": {"150 K": 2.6e-17, "450 K": 1.8e-16}, "its_activation_energy_near_300_K_eV": 0.03}}, "hole_capture": {"reaction": "O_As–v_As(-2) + h⁺ → O_As–v_As(-1)", "centre": "attractive", "energy_released_eV": {"HSE06": 1.06, "DD-r²SCAN": 1.07, "HISS": 1.3, "r²SCAN": 0.83}, "barrier_rests_on_an_extended_curve_in": "HSE06 and r²SCAN", "barrier_on_the_curves_eV": {"HSE06": 2.36, "DD-r²SCAN": "not found, as too few points count", "HISS": "not found, as too few points count", "r²SCAN": "0.7 to 1.4, by where the extension begins"}, "Marcus's_barrier_eV": {"HSE06": 0.21, "DD-r²SCAN": 0.19, "HISS": 0.21, "r²SCAN": 0.11}, "emitted_light_eV": {"HSE06": 0.7, "DD-r²SCAN": 0.69, "HISS": 0.76, "r²SCAN": 0.52}, "its_width_at_0_K_eV": {"HSE06": 0.12, "DD-r²SCAN": 0.11, "HISS": 0.13, "r²SCAN": 0.11}, "doubts_on_the_cross_section": "An attractive centre often captures much faster through its hydrogen-like states.", "direct_multiphonon_cross_section_at_300_K_cm²": {"HSE06": "under 1e-24"}, "in_HSE06": {"coupling_eV_per_u½Å": 0.0045, "coupling_taken_at": "O_As–v_As(-1)", "Sommerfeld_factor_at_300_K": 8.7}}, "agreement_between_methods": {"the_level_lies": {"in the gap's upper half": "HSE06, DD-r²SCAN, HISS and r²SCAN"}, "the_electron's_capture_is": {"not inverted": "HSE06, DD-r²SCAN, HISS and r²SCAN"}, "the_hole's_capture_is": {"inverted": "HSE06, DD-r²SCAN, HISS and r²SCAN"}, "range_of_λ_among_the_hybrids_as_percent_of_its_mean": 30}, "atoms_in_HSE06": {"orbital_that_takes_the_carrier": "By Löwdin's projections at x = 0.5 and one k-point, which can make like atoms differ, it has 27% on Ga6 (mostly p), 11% on Ga5 (mostly s) and 9% on Ga4 (mostly p), and 14% on the half of the atoms that is furthest from the defect.", "bonds_and_near_distances_that_change_most_Å_from_-1_to_-2": ["Ga4–Ga6 3.471 → 2.603", "Ga4–As3 2.520 → 2.927", "Ga5–Ga6 3.475 → 3.749", "Ga4–As4 2.646 → 2.913", "Ga4–Ga5 2.812 → 2.625", "Ga4–Ga1 4.611 → 4.514", "As5–Ga6 2.491 → 2.587", "Ga4–As6 2.498 → 2.569", "Ga1–Ga5 4.614 → 4.651"], "shortest_distances_between_a_vacancy's_neighbours_Å": ["Ga–Ga 2.81 → 2.62 (4.01 in the perfect crystal)", "Ga–Ga 3.47 → 2.60 (4.01 in the perfect crystal)", "Ga–Ga 3.48 → 3.75 (4.01 in the perfect crystal)", "Ga–Ga 4.61 → 4.51 (4.01 in the perfect crystal)", "Ga–Ga 4.61 → 4.65 (4.01 in the perfect crystal)", "Ga–Ga 5.28 → 5.25 (4.01 in the perfect crystal)"], "columns": "atom | place at x = 0, in Å from the defect's middle | move to x = 1, in Å | moments at x = 0 and 1, in μB | Bader charges likewise", "nearest_atoms": ["Ga1 | 0.81 0.82 -0.82 | -0.02 0.00 0.00 | 0.00 0.00 | 0.80 0.81", "O1 | -1.16 0.93 -0.93 | -0.01 0.02 0.02 | 0.00 0.00 | -1.33 -1.33", "Ga2 | -2.00 2.38 0.07 | -0.01 0.02 0.01 | 0.00 0.00 | 1.08 1.09", "Ga3 | -2.00 -0.07 -2.38 | -0.04 -0.04 0.06 | 0.00 0.00 | 1.08 1.05", "Ga4 | -1.89 -2.62 0.64 | 0.44 0.08 0.56 | 0.06 0.00 | 0.57 0.49", "Ga5 | -1.89 -0.64 2.63 | -0.14 0.19 0.03 | 0.06 0.00 | 0.57 0.53", "As1 | 2.15 -1.39 -1.24 | -0.02 -0.02 0.00 | 0.00 0.00 | -0.82 -0.83", "As2 | 2.15 1.24 1.39 | -0.01 0.01 -0.01 | 0.00 0.00 | -0.82 -0.83", "Ga6 | 0.71 -2.92 2.92 | -0.10 -0.18 -0.24 | 0.35 0.00 | 0.54 0.52", "Ga7 | 1.15 2.58 -2.58 | -0.01 -0.01 0.00 | 0.00 0.00 | 0.60 0.59", "As3 | -3.38 -1.61 -1.12 | 0.14 -0.09 0.16 | 0.03 0.00 | -0.81 -0.74", "As4 | -0.59 -4.20 -1.05 | 0.00 -0.01 0.01 | 0.00 0.00 | -0.78 -0.75", "As5 | 2.26 -1.59 4.36 | -0.14 -0.07 -0.14 | 0.06 0.00 | -0.81 -0.80", "As6 | -3.35 -4.39 1.64 | 0.10 0.07 0.03 | 0.00 0.00 | -0.82 -0.81"]}, "curves_in_HSE06": {"columns": "x | Q in u½Å | the cell's energy in eV above its own minimum, of O_As–v_As(-1) | of O_As–v_As(-2). Brackets mark a point that the curve leaves out, as one charge's electrons are changing their state there or before it, and a dash one that wasn't obtained.", "points": ["-1.57 | -13.05 | 2.610 | 3.288", "-1.21 | -10.05 | 1.426 | 2.043", "-0.84 | -7.00 | 0.614 | 1.188", "-0.42 | -3.50 | 0.125 | 0.688", "0.00 | 0.00 | 0.000 | 0.521", "0.17 | 1.39 | 0.011 | 0.447", "0.33 | 2.78 | 0.039 | 0.346", "0.50 | 4.17 | 0.077 | 0.232", "0.67 | 5.56 | 0.132 | 0.122", "0.83 | 6.94 | 0.213 | 0.036", "1.00 | 8.33 | 0.338 | 0.000", "1.34 | 11.20 | 0.857 | 0.242", "1.52 | 12.66 | 1.354 | 0.643", "1.72 | 14.33 | (2.226) | 1.446", "1.91 | 15.89 | – | 2.644"]}, "host_crystal": {"primitive_cell_Å": ["2.8340 -2.8341 0.0000", "-2.8340 0.0000 -2.8340", "2.8340 2.8341 0.0000"], "supercell_matrix": [[3, 6, 3], [3, 0, 3], [3, 0, -3]], "nearest_image_Å": 17, "means_over_directions_in_r²SCAN": {"optical_permittivity": 11.67, "static_permittivity": 13.6, "mean_longitudinal_optical_phonon_meV": 36}, "masses_of_one_band_and_valley_in_HSE06": {"electron": {"density_of_states": 0.061, "harmonic_mean": 0.061}, "hole": {"density_of_states": 0.58, "harmonic_mean": 0.13}}}, "notes_on_the_results": {"notes_with_values_in_HSE06_unless_they_name_another_method": ["This O_As–v_As(-1) lies 0.03 eV above the lowest that was found at that charge, though at one k-point that may only reflect how it's turned. The level between the two charges' lowest states is at 1.09 eV from the valence band's edge.", "O_As–v_As(-1) is never the lowest charge (a negative U), by at least 0.06 eV: 0 and -2 are equal at 1.15 eV from the valence band's edge.", "The search for starts, in HSE06 or r²SCAN, met a state well under its own lowest O_As–v_As(-1), at this charge or another, in which the host had rearranged further or another defect had formed. That state wasn't taken as a start.", "The search for starts, in HSE06 or r²SCAN, met a state well under its own lowest O_As–v_As(-2), at this charge or another, in which the host had rearranged further or another defect had formed. That state wasn't taken as a start.", "In HSE06, DD-r²SCAN, HISS and r²SCAN an atom moves by over 0.6 Å, so one straight vibration describes the change only roughly.", "In DD-r²SCAN and HISS the carrier moves to other atoms on the way to the valence band, and the curves follow it. Its first orbital might give a lower barrier.", "In r²SCAN the range of the hole's barrier includes an extension from a point at which two orbitals seem to mix, which tends to be too high.", "In r²SCAN the curves leave out one or more points at or between the minima, from where the energy or slope breaks from their trend, so barriers beyond that are less sure.", "In this host bonds that should be equal can come out slightly unequal. "]}, "run_times": ["HSE06 relaxation and search for lower electronic states in our DFT code, 3 runs (215 atoms): 69 to 89 s each on one H100.", "HSE06 in our DFT code: both charges' relaxations, the points of both curves, and the searches for lower electronic states (215 atoms): 604 s on one H100.", "HSE06 relaxation of the perfect supercell, and band edges in the primitive cell, in our DFT code (216 atoms): 16 s on one H100.", "HSE06 electron–phonon couplings with the band edges in our DFT code (215 atoms): 598 s on one H100.", "DD-r²SCAN in our DFT code: both charges' relaxations, the points of both curves, and the searches for lower electronic states (215 atoms): 675 s on one H100.", "DD-r²SCAN relaxation of the perfect supercell, and band edges in the primitive cell, in our DFT code (216 atoms): 33 s on one H100.", "HISS in our DFT code: both charges' relaxations, the points of both curves, and the searches for lower electronic states (215 atoms): 674 s on one H100.", "HISS relaxation of the perfect supercell, and band edges in the primitive cell, in our DFT code (216 atoms): 32 s on one H100.", "r²SCAN in our DFT code: both charges' relaxations, the points of both curves, and the searches for lower electronic states (215 atoms): 3,767 s on 32 vCPUs (Intel Xeon 6975P-C).", "r²SCAN relaxation of the perfect supercell, and band edges in the primitive cell, in our DFT code (216 atoms): 182 s on 32 vCPUs (Intel Xeon)."]}